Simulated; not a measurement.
{"formula": "NaPu4Cl10", "space_group": "I4/m", "property": "Bader charges", "method": {"name": "r²SCAN+U (U = 1 eV on Pu), with Bader's analysis of the density", "program": "our DFT code", "known_error": "In our tests on over 100 crystals, our DFT code's and VASP's mean charges of an element differed by 0.01 e in the median, and by about 0.3 e at most, in perchlorates, where our DFT code's match a calculation with all the electrons."}, "notes": ["A Bader charge is not an oxidation state: in a salt it's usually smaller, and in an alloy it also counts how the atoms share the space.", "Our own script averages the atoms' charges, and gives any maximum of the density on a bond between two like atoms of a non-metal or metalloid to those atoms.", "Electrons between the atoms, as in an electride, count as an atom's unless the density has a maximum there.", "The values leave out spin–orbit coupling.", "The remaining notes are on the crystal's structure and ground state.", "In our tests, r²SCAN+U put plutonium's dihalides, Pu₂Cl₅ and Pu₂Br₅ 40 to 110 meV per atom below mixtures of the metal and the trihalide. That is doubtful, since a study of the phase diagram of Pu and PuCl₃ found no lower chloride (Los Alamos report LADC-5728).", "The ground state's moments on plutonium are the spins alone, without the orbital moments that spin–orbit coupling brings. The real moments on plutonium, and their order, may be quite different, and in many such metals they vanish.", "r²SCAN+U can choose the wrong magnetic order, or give one to a crystal that really has none."], "caution": "The crystal's structure or ground state is in some doubt; see the notes after the results.", "values": {"mean_charges_e": {"Na": 0.91, "Pu": 1.74, "Cl": -0.79}, "mean_basin_volumes_Å3": {"Na": 10.0, "Pu": 22.8, "Cl": 29.7}}, "structure": {"cell": {"a": 10.863, "c": 6.869}, "sites": [["Na", "2a", 0, 0, 0], ["Pu", "8h", 0.2034, 0.3977, 0], ["Cl", "4d", 0, 0.5, 0.25], ["Cl", "16i", 0.0995, 0.2025, 0.2516]], "relaxed_in": "r²SCAN+U (U = 1 eV on Pu)", "starting_structure": "a calculated one from the Alexandria database"}, "ground_state": {"method": "r²SCAN+U", "program": "our DFT code", "energy_above_hull_meV_per_atom": 0, "magnetic_order": "ferromagnetic", "kind_of_order_is_decided_in_this_method": false}, "notes_on_the_results": {"notes": ["The remaining notes are on the crystal's structure and ground state.", "The lowest calculated mixture of competing phases rests on the fitted energy of Pu, with which that metal's compounds can be off by 1 eV for each of its atoms. Alloys and other metal-rich compounds of Pu are left out in r²SCAN+U, and one of them might lower the mixture.", "The magnetic order is undecided, since the lowest states are too close to rank with confidence.", "In its magnetic order, a distortion strains the crystal by up to 0.6%, which is averaged out in the structure that is given.", "The ground state's Fermi level lies about 0.1 eV below a gap of about 0.8 eV, with 1 hole between them for every 15 atoms.", "The crystal comes out as a metal with its U, which suits insulators: a U favours moments, and an order of charges or orbitals that would open a gap can be missed."]}, "run_times": {"this_property": ["Our DFT code, r²SCAN+U single point with Bader charges (15 atoms, 288 k-points, spin-polarised): 6.3 min on 16 vCPUs (Intel Xeon)."]}}